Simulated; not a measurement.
{"formula": "KPbAlCl6", "space_group": "P312", "property": "refractive index and optical absorption", "method": {"name": "r²SCAN+rVV10 by independent particles, moved to HSE06's gap, without excitons, local fields, phonons or spin–orbit coupling", "program": "dft", "known_error": "In our tests on 54 crystals with direct gaps over 1.2 eV, it missed the refractive index measured below the gap by 3% on average, while Abbe numbers were about a quarter too high, and absorption near the edge was often only half the measured."}, "notes": ["If p, d or f levels of Pb form a band edge, spin–orbit coupling mixes them, which can brighten a weak or forbidden transition, though not one that parity forbids, and can shrink the spread between polarisations.", "The onsets share the error of HSE06's gap. In our tests on ten halides of Tl or Pb, HSE06 without spin–orbit coupling missed the measured gap by 0.3 eV on average, either way.", "In our tests on five halides of Tl or Pb, HSE06's gap with the coupling was 0.4 to 1.0 eV narrower than the measured one.", "The remaining notes are on the crystal's structure and ground state.", "Without spin–orbit coupling, the gap in r²SCAN+rVV10 of a halide of Tl or Pb is typically about 10% too narrow.", "With spin–orbit coupling a gap in r²SCAN+rVV10 is usually too narrow, so it needn't be nearer the real one than the gap without."], "caution": "Some of these results are doubtful; see the notes after them.", "structure": {"cell": {"a": 6.918, "c": 6.272}, "sites": [["K", "1a", 0, 0, 0], ["Pb", "1d", "1/3", "2/3", 0.5], ["Al", "1f", "2/3", "1/3", 0.5], ["Cl", "6l", 0.3949, 0.0582, 0.7195]], "relaxed_in": "r²SCAN+rVV10", "starting_structure": "a calculated one from the Alexandria database"}, "values": {"refractive_index_at_long_wavelengths": 1.77, "electronic_permittivity": 3.14, "refractive_index_at_589_nm": 1.81, "refractive_index_at_589_nm_by_polarisation": {"across c": 1.84, "along c": 1.76}, "birefringence_at_long_wavelengths": 0.072, "birefringence_at_589_nm": 0.08, "abbe_number": 30, "onset_of_direct_absorption_at_1_per_μm_eV": 5.08, "onset_above_band_gap_eV": 0.12, "onset_of_direct_absorption_at_10_per_μm_eV": 5.3, "direct_absorption_at_589_nm_per_μm": 0, "efficiency_of_an_ideal_solar_cell_0.5_μm_thick_by_direct_absorption_percent": 0.0}, "ground_state": {"method": "r²SCAN+rVV10", "program": "dft", "energy_above_hull_meV_per_atom": 91, "magnetic_order": "none"}, "notes_on_the_results": {"notes": ["Every transition is moved up by 0.64 eV, which makes the least direct gap 5.08 eV, as in HSE06. The band gap in HSE06 is 4.96 eV, and without phonons nothing is absorbed between the two.", "The transition across r²SCAN+rVV10's least direct gap, at A, is weak: its Kane energy 2|p|²/m is 0.67 eV, as a mean over polarisations (0.00 across c and 2.0 along c). The first transition at that point whose mean Kane energy is 1 eV or more lies 0.56 eV higher.", "Some polarisation reaches 1 per μm at 5.08 eV, and at 5.32 eV all of them do, a spread of 0.24 eV. By axis, it is first reached at 5.32 eV across c and 5.08 eV along c.", "Up to 12 eV, the mean ε₂, smoothed by 0.1 eV, has peaks of 4.6 at 6.4 eV, 3.7 at 7.1 eV, 4.2 at 10.0 eV and 4.2 at 11.5 eV.", "Spin–orbit coupling, which is left out, narrows the least direct gap by 0.60 eV, and may move the onsets by as much."]}, "run_times": {"this_property": ["HSE06 single point with band energies (9 atoms, 3×3×3 k-mesh, bands at 6 k-points): 67 s on 16 vCPUs (Intel Xeon).", "r²SCAN+rVV10 single point with independent-particle optics (9 atoms, 80 k-points, 81 bands, k·p interpolation between the k-points): 46 s on 4 vCPUs (Intel Xeon).", "r²SCAN+rVV10 single point with independent-particle optics (9 atoms, 80 k-points, 1 k-point for the optics, 23 empty bands): 28 s on 4 vCPUs (Intel Xeon).", "Together these used 23 vCPU-minutes."]}}